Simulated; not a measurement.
{"formula": "CaLa7Y4", "space_group": "P-1", "property": "magnetic ground state among collinear orders", "method": {"name": "r²SCAN", "program": "dft", "known_error": "On metals with no moment on V to Ni or in an f shell in our tests, it told rightly whether a magnet has a net moment or is an antiferromagnet in 4 of 7, gave moments to 7 of 18 that have no magnetic order, and made weak magnets' moments several times too large. Its competing phases and elements may have used any of our builds. Put on one zero, their energies agreed within 0.13 meV per atom in nine of ten, but about one magnetic run in fifty ended in another state."}, "notes": ["The moments are spins alone, and a site's is that within a sphere whose radius is about 0.4 of its atom's shortest bond.", "A label such as La2 counts that element's sites, in the structure's order.", "r²SCAN can give a metal moments that are too large, or that the real one lacks, and can choose the wrong order."], "caution": "Some of these results are doubtful; see the notes after them.", "values": {"magnetic_order": "antiferromagnetic", "kind_of_order_is_decided_in_this_method": true, "net_moment_μB_per_formula_unit": 0.0, "site_moments_μB": {"La2": [0.13, -0.13], "La3": [0.15, -0.15], "Y1": [0.1, -0.1], "Y2": [0.16, -0.16]}, "list_of_orders": [{"order": "the ground state's order (spins opposed in all of the La3–Y2 pairs at 3.61 Å and all of the La2–La3 pairs at 3.63 Å)", "energy_meV_per_magnetic_atom": -23}, {"order": "spins opposed in all of the La3–Y2 pairs at 3.61 Å", "energy_meV_per_magnetic_atom": -2.6}, {"order": "parallel spins (0.1 μB on La and 0.1 μB on Y)", "energy_meV_per_magnetic_atom": 0}]}, "structure": {"cell": {"a": 6.519, "b": 7.565, "c": 9.321, "alpha": 89.79, "beta": 76.49, "gamma": 89.72}, "sites": [["Ca", "1a", 0, 0, 0], ["La", "1c", 0, 0.5, 0], ["La", "2i", 0.2302, 1.0002, 0.3425], ["La", "2i", 0.285, 0.2533, 0.6614], ["La", "2i", 0.5029, 0.2584, 0.0053], ["Y", "2i", 0.2241, 0.5007, 0.3349], ["Y", "2i", 0.2789, 0.7379, 0.664]], "relaxed_in": "r²SCAN", "starting_structure": "a calculated one from the Alexandria database"}, "ground_state": {"method": "r²SCAN", "program": "dft", "energy_above_hull_meV_per_atom": 22}, "notes_on_the_results": {"notes": ["By their coarse meshes of k-points, the list's energies can be several meV off.", "Spins are opposed in all of the La2–La3 pairs at 3.63 Å and in all of the La3–Y2 pairs at 3.64 Å. The spins form alternating (001) layers, 2.9 to 6.1 Å apart.", "This is the lowest state found from 20 collinear starts. The list's distances and energies, per magnetic atom, are from rougher runs with fewer k-points, on the structure relaxed from parallel spins. With the two compared states relaxed and with the full k-points, this state lies 27 meV per magnetic atom below parallel spins. The list leaves out further states, from +1.1 up. The atoms that count as magnetic here are 4/7 of the La and all of the Y."]}}